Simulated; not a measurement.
{"property": "binding of a point defect to a dislocation", "host": "ZnO", "host_structure": "wurtzite", "dislocation": "perfect basal screw dislocation", "burgers_vector": "1/3⟨11-20⟩, 3.24 Å long", "line": "⟨11-20⟩", "form": "shuffle set, in the middle of a six-membered ring (rings as seen along the line)", "defect": "N in place of O", "series": ["Substitutes for O, and its vacancy, at the perfect basal screw dislocation (shuffle set) in ZnO, by defect", "N in place of O at the dislocations of ZnO, by dislocation"], "definition": "The defect's energy in the perfect crystal less that at its best place found at the core, each over the same cell without it, so that a positive value means attraction. The defect is defined by the atoms added and removed, and may take any shape. The main value has the Fermi level at the middle of each method's own gap, and on each side the charge that HSE06 makes stable there, among those found. The cores' own bands keep their filling.", "cell": "A periodic cell of 576 atoms, 12.9 Å long along the line, has two straight dislocations of opposite sign. Each lies 16 Å from the nearest other, and the cell was strained to cancel its mean stress, except along the line. They were begun undissociated, and the cell is too small for widely split partials. One dislocation takes the defect.", "method": "Plane-wave PAW DFT in our DFT code, at 0 K, with no vibrations or spin–orbit coupling. Every run has a cutoff of 330 eV (the middle of its fade, and below the program's default for many elements) and Gaussian smearing of 0.01 eV. r²SCAN relaxed the structures, at its own lattice. The values in HSE06 and a dielectric-dependent r²SCAN hybrid (23.0% exact exchange, which is 1/ε∞ in r²SCAN) are single points on those. Each supercell's energy follows our DFT code's search for lower electronic states, magnetic ones included. The reference is a perfect supercell of 576 atoms with the same length along the line. Forces are under 0.02 eV/Å, at the k-point (¼, ¼, ¼). Charged cells have Kumagai and Oba's correction, with r²SCAN's static permittivity (a mean of 9.1), and the two cells are aligned by the potential at the atoms farthest from the cores. A charge counts only where our own test finds its carriers bound to the defect, and not spread through the cell or along a core. A carrier that only a hybrid's own relaxation would trap is missed.", "search": "At the core the learned potential PET-MAD made 58 relaxations, from unlike sites and from random leaps. At each charge of the main search another learned potential relaxed 36 starts. DFT relaxed 28 structures: the lowest of those and some sites picked for their strain or bonding, and at other charges its own lowest and some with a bond opened, and some from forms that were found for like defects or in other cells. The perfect crystal was searched likewise, with 15 in DFT, some from forms that were found in another supercell.", "known_errors": "This kind of calculation missed its small check against measurements. In Si, r²SCAN binds neutral O 44% and neutral B 90% more strongly than measured, and neutral Au 53% more weakly, though measurements average over sites. A weaker check of sites, mostly against images of nitride alloys, passed with 9 of 10: in eight cases in GaN, AlN and diamond (four from one experiment) r²SCAN puts the solute on the observed side of the core, as its size alone would, and in GaN it picks the dislocation that gathers more Al, but not the one that gathers more Mg. Binding energies in other hosts, and the charge levels, are unchecked. In 15 repeats, a cell with 1.8 times the atoms changed r²SCAN's binding by 0.025 eV (3%) on average, and by up to 0.08 eV (20%) for a charged dopant in GaAs. In 5, a longer line changed it by 0.016 eV (1%) on average. In 29 random cases, two searches from different seeds, one twice as wide and neither with exchanges of atoms, gave main values within 0.05 eV in 25. For a vacancy and an interstitial in SiC they differed by 0.6 and 0.7 eV (19 and 66%). In 6 cases the energy at some charge differed by over 0.1 eV, so the other charges and the levels are less sure. On 67 bindings in 14 semiconductors, r²SCAN in VASP differed by 0.024 eV (2%) on average, and at most by 0.18 eV (43%), for Cu in InP. That leaves out five in which VASP ended in another spin state, and those in which it gave no value. In 58 tests of r²SCAN, PBEsol and RPBE on small cells, these settings gave forces within 0.5% of those at 600 eV with the default cores.", "charge": {"at_the_core": 0, "in_the_perfect_crystal": 0}, "binding_energy_eV": {"r²SCAN": 0.46, "HSE06": 0.62, "dielectric-dependent r²SCAN hybrid": 0.65}, "agreement": "All find attraction. They span 0.19 eV, or 33% of their mean size.", "by_charge": {"+3": {"r²SCAN at the core": "1 O at 1.26 Å, 2.0 μB, and metastable, as freeing carriers to a band gains 0.32 eV", "r²SCAN in the perfect crystal": "1 O at 1.26 Å, 2.0 μB, and metastable, as freeing carriers to a band gains 1.52 eV"}, "+2": {"r²SCAN at the core": "1 O at 1.39 Å, 1.0 μB", "r²SCAN in the perfect crystal": "1 O + 1 Zn at 1.38–1.93 Å, 1.0 μB, and metastable, as freeing carriers to a band gains 1.41 eV"}, "+1": {"r²SCAN at the core": "1 O + 1 Zn at 1.59–1.96 Å, 0.0 μB, and metastable, as freeing carriers to a band gains 0.25 eV", "r²SCAN in the perfect crystal": "4 Zn at 1.95–1.98 Å, 2.0 μB, and metastable, as freeing carriers to a band gains 0.06 eV"}, "0": {"r²SCAN at the core": "4 Zn at 2.01–2.04 Å, 1.0 μB", "r²SCAN in the perfect crystal": "4 Zn at 1.95–1.96 Å, 1.0 μB", "binding_eV": {"r²SCAN": 0.46, "HSE06": 0.62}}, "−1": {"r²SCAN at the core": "4 Zn at 1.95–1.97 Å, 0.0 μB", "r²SCAN in the perfect crystal": "4 Zn at 1.91 Å, 0.0 μB", "binding_eV": {"r²SCAN": 0.14, "HSE06": 0.16}}}, "charge_levels": {"about": "Transitions between the charges that count, in eV above the perfect crystal's valence edge, so with no shallow, hydrogen-like ones. HSE06 has only the charges that r²SCAN makes stable, or nearly so, in or near its gap, at the core or in the crystal. The core's are given only within the window in which the clean core stays neutral, as judged by the clean array's bands and by opening a bond to trap two carriers, with like trials of one.", "r²SCAN": {"crystal's_gap": 1.26, "in_the_perfect_crystal": {"0/−1": 0.64}, "window": [0.01, 1.19], "at_the_core": {"0/−1": 0.96}, "binding_eV_with_the_Fermi_level_at_the_window's_ends": [0.51, 0.14]}, "HSE06": {"crystal's_gap": 2.54, "in_the_perfect_crystal": {"+3/0": 0.49, "0/−1": 1.37}, "window": [0.03, 2.46], "at_the_core": {"+3/+2": 0.59, "+2/0": 1.08, "0/−1": 1.82}, "binding_eV_with_the_Fermi_level_at_the_window's_ends": [1.88, 0.16]}}, "by_place": {"about": "r²SCAN's binding at each unlike place that it relaxed, with the charge −1 there and in the perfect crystal.", "columns": ["x from the core's middle (Å)", "y", "the clean site's volume (% over the crystal's)", "nearest atoms", "binding (eV)"], "rows": [[0.8, 1.0, 0.6, "4 Zn at 1.95–1.97 Å", 0.14], [-0.8, -1.5, -0.6, "4 Zn at 1.94–1.96 Å", 0.11], [-2.0, 1.0, -1.8, "4 Zn at 1.92–1.97 Å", 0.04], [-9.4, -6.7, -0.3, "4 Zn at 1.91 Å", -0.01, "between the dislocations"], [1.8, -1.5, -2.6, "4 Zn at 1.91–1.93 Å", -0.04]]}, "structures_in_r²SCAN": {"about": "Of the main states. Atoms are given in Å from the guest, with z along the line, and at the core y normal to (0001). The crystal's nearest neighbours are 1.97 Å apart. A Löwdin charge depends on its basis, and suits only a comparison of the two places.", "clean_core": {"period_ang": 3.24, "in_6.47_ang_of_line": {"rings_of_3_4_5_or_7_atoms": {}, "atoms_without_their_four_usual_neighbours": {}}, "shortest_and_longest_bonds_ang": {"Zn–O": [1.96, 2.06]}, "least_and_greatest_bond_angle_deg": [88, 132]}, "at_the_core": {"ang_from_the_core's_middle": 1.2, "clean_site's_Voronoi_volume_percent_over_the_crystal's": 0.6, "clean_site's_neighbours": {"Zn": 4}, "electron's_potential_energy_at_the_clean_site_over_the_far_atoms'_eV": 0.11, "nearest_atoms": "4 Zn at 2.01–2.04 Å", "ang_off_its_site": 0.05, "host_atoms_that_moved_over_0.3_bonds": 0, "Lowdin_charge_e": -1.29, "moment_added_to_the_cell_muB": 1.0, "guest's_Hirshfeld_moment_muB": 0.63, "atoms": ["N 0.00 0.00 0.00", "Zn 1.04 0.65 -1.60", "Zn 0.98 0.75 1.59", "Zn -1.76 0.62 0.83", "Zn 0.04 -1.86 -0.85", "O 1.04 -2.47 0.79", "O -2.77 0.06 -0.80", "Zn 0.06 -1.84 2.44", "Zn -1.75 0.66 -2.45", "O 1.03 2.64 -1.38", "O 2.84 0.10 1.42", "O -1.76 2.61 0.66", "O 0.01 0.07 3.23", "O 0.02 0.05 -3.25", "Zn -2.69 -1.85 -0.06", "Zn 0.07 3.28 0.23", "O -1.70 -2.47 1.61", "O 2.89 0.08 -1.83", "O 1.03 2.70 1.87", "O -1.72 -2.49 -1.65"]}, "in_the_perfect_crystal": {"nearest_atoms": "4 Zn at 1.95–1.96 Å", "ang_off_its_site": 0.0, "host_atoms_that_moved_over_0.3_bonds": 0, "Lowdin_charge_e": -1.4, "moment_added_to_the_cell_muB": 1.0, "guest's_Hirshfeld_moment_muB": 0.48, "relaxation_volume_from_the_cell's_pressure_ang3": 0.2, "atoms": ["N 0.00 0.00 0.00", "Zn 0.88 0.59 -1.64", "Zn 0.88 0.59 1.64", "Zn -1.83 0.69 0.00", "Zn 0.07 -1.96 0.00", "O -1.81 -2.59 0.00", "O 0.93 2.58 1.62", "O 0.93 2.59 -1.62", "O -2.79 0.02 -1.60", "O 2.77 0.00 1.63", "O -2.79 0.02 1.60", "O 2.78 0.00 -1.63", "Zn 0.00 3.22 0.00", "O 0.95 -2.64 -1.63", "O 0.95 -2.64 1.64", "O -1.89 2.66 0.00", "O 0.00 -0.01 -3.28", "O 0.00 -0.01 3.28"]}}, "run_times": ["r²SCAN relaxation of the host alone in the dipole's cell, with a search for lower electronic states, in our DFT code (576 atoms): 30 s on one H100.", "a search of a defect's sites and shapes, with the learned potential PET-MAD, 2 runs (576 atoms): 278 to 304 s each on 16 vCPUs (Intel Xeon).", "r²SCAN relaxation of the defect in the dipole's cell, with a search for lower electronic states, in our DFT code, 28 runs (576 atoms): 30 to 334 s each on one H100.", "relaxations with a learned potential, and not DFT, 10 runs (576 atoms): 4 to 16 s each on one shared H100.", "r²SCAN relaxation of the host after the guest has left, in the dipole's cell, with a search for lower electronic states, in our DFT code, 6 runs (576 atoms): 32 to 45 s each on one H100.", "HSE06 single point of the defect in the dipole's cell, with a search for lower electronic states, in our DFT code, 5 runs (576 atoms): 67 to 103 s each on one H100.", "HSE06 single point of the host alone in the dipole's cell, with a search for lower electronic states, in our DFT code (576 atoms): 65 s on one H100.", "r²SCAN relaxation of carriers that the clean core traps, in the dipole's cell, with a search for lower electronic states, in our DFT code, 4 runs (576 atoms): 35 to 72 s each on one H100.", "dielectric-dependent r²SCAN hybrid single point of the defect in the dipole's cell, with a search for lower electronic states, in our DFT code (576 atoms): 111 s on one H100.", "dielectric-dependent r²SCAN hybrid single point of the host alone in the dipole's cell, with a search for lower electronic states, in our DFT code (576 atoms): 84 s on one H100.", "r²SCAN relaxation of the host alone in the perfect supercell, with a search for lower electronic states, in our DFT code (576 atoms): 26 s on one H100.", "r²SCAN relaxation of the defect in the perfect supercell, with a search for lower electronic states, in our DFT code, 15 runs (576 atoms): 30 to 213 s each on one H100.", "HSE06 single point of the defect in the perfect supercell, with a search for lower electronic states, in our DFT code, 4 runs (576 atoms): 66 to 217 s each on one H100.", "HSE06 single point of the host alone in the perfect supercell, with a search for lower electronic states, in our DFT code (576 atoms): 68 s on one H100.", "dielectric-dependent r²SCAN hybrid single point of the defect in the perfect supercell, with a search for lower electronic states, in our DFT code (576 atoms): 182 s on one H100.", "dielectric-dependent r²SCAN hybrid single point of the host alone in the perfect supercell, with a search for lower electronic states, in our DFT code (576 atoms): 78 s on one H100."]}